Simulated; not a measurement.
{"formula": "CrVWO6", "space_group": "P-31c", "property": "band gap and magnetic moments under pressure", "method": {"name": "r²SCAN+U (U = 1 eV on Cr, 1 eV on V and 3 eV on W), from cells of slightly less and more volume with the shape and atoms relaxed, at 0 K", "program": "dft", "known_error": "In our tests of r²SCAN on nine mostly stiff crystals without moments, the gap's dE/d ln V was on average 1.0 eV from the measured one and its dE/dP 7 meV per GPa, though a soft crystal's error per GPa can be many times that, and those tests say nothing of a magnet's slopes."}, "notes": ["The slopes leave out spin–orbit coupling, which can change them.", "The remaining notes are on the crystal's structure and ground state.", "In our tests on oxides, the gap in r²SCAN with a U missed measured ones by 0.5 eV on average, and was about as often too wide as too narrow.", "r²SCAN+U can choose the wrong magnetic order, or give one to a crystal that really has none."], "caution": "Some of these results are doubtful; see the notes after them.", "structure": {"cell": {"a": 4.963, "c": 8.836}, "sites": [["Cr", "2c", "1/3", "2/3", 0.25], ["V", "2b", 0, 0, 0], ["W", "2d", "2/3", "1/3", 0.25], ["O", "12i", 0.0104, 0.3435, 0.6306]], "relaxed_in": "r²SCAN+U (U = 1 eV on Cr, 1 eV on V and 3 eV on W)", "starting_structure": "a calculated one from the Alexandria database"}, "values": {"gap_slope_with_pressure_meV_per_GPa": -18.2, "gap_slope_with_log_volume_eV": 3.63, "least_direct_gap_slope_with_log_volume_eV": 2.88, "log_moment_slope_with_log_volume": 0.12, "hydrostatic_bulk_modulus_GPa": 199}, "ground_state": {"method": "r²SCAN+U", "program": "dft", "energy_above_hull_meV_per_atom": 66, "band_gap_eV": 0.81, "band_gap_with_spin_orbit_eV": 0.79, "magnetic_order": "ferromagnetic"}, "notes_on_the_results": {"notes": ["With 2% less and more volume (steps of 0.02 in ln V), and the shape and atoms relaxed, in the same magnetic order, the pressure changes by +4.17 and −3.80 GPa, which is a bulk modulus of 199 GPa. Each 1% of volume changes a by 0.25% and c by 0.50%.", "The r²SCAN+U gap changes by −76 meV when squeezed and by +69 meV when stretched, so dE/d ln V is 3.63 eV and dE/dP is −18.2 meV per GPa.", "The least direct gap changes by −60 meV when squeezed and by +55 meV when stretched, so its dE/d ln V is 2.88 eV and its dE/dP is −14.4 meV per GPa.", "The integral of the spin density's size, which is 0.58 μB per atom, changes by −0.22% when squeezed and by +0.25% when stretched, so d ln m/d ln V is 0.12. The net moment doesn't change.", "Its elastic constants didn't settle whether the structure is mechanically stable, and these results are for it with its symmetry kept."]}, "run_times": {"this_property": ["r²SCAN+U relaxation in a fixed cell, 5 runs (18 atoms, 320 k-points, spin-polarised): from 17 s (2 steps) to 29 s (4 steps) on 16 vCPUs (AMD EPYC), summing to 1.9 min.", "r²SCAN+U single point with band energies, 3 runs (18 atoms, 320 k-points, bands at 24 k-points, spin-polarised): 15 to 26 s each on 16 vCPUs (AMD EPYC), summing to 57 s.", "Together these used 45 vCPU-minutes."]}}